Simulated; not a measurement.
{"formula": "C17H16N2", "space_group": "I4_1", "property": "Bader charges", "method": {"name": "r²SCAN+rVV10, with Bader's analysis of the density", "program": "our DFT code", "known_error": "In our tests on over 100 crystals, our DFT code's and VASP's mean charges of an element differed by 0.01 e in the median, and by about 0.3 e at most, in perchlorates, where our DFT code's match a calculation with all the electrons."}, "notes": ["Sites are numbered by element in the order of the structure's list, and are given only where an element's atoms differ by 0.05 e or more.", "A Bader charge is not an oxidation state: in a salt it's usually smaller, and in an alloy it also counts how the atoms share the space.", "Our own script averages the atoms' charges, and gives any maximum of the density on a bond between two like atoms of a non-metal or metalloid to those atoms.", "The remaining notes are on the crystal's structure and ground state.", "In a crystal of molecules, the gap in r²SCAN+rVV10 was typically 35 to 45% narrower than by G₀W₀ in our tests."], "structure": {"cell": {"a": 10.194, "c": 13.411}, "sites": [["C", "4a", 0, 0, 0], ["C", "8b", 0.0052, 0.6595, 0.4913], ["C", "8b", 0.0054, 0.1712, 0.6536], ["C", "8b", 0.0059, 0.5731, 0.404], ["C", "8b", 0.0119, 0.1235, 0.936], ["C", "8b", 0.08, 0.8547, 0.575], ["C", "8b", 0.0807, 0.366, 0.5703], ["C", "8b", 0.0853, 0.7707, 0.4938], ["C", "8b", 0.0863, 0.2808, 0.651], ["H", "8b", 0.009, 0.1056, 0.7171], ["H", "8b", 0.0195, 0.21, 0.9837], ["H", "8b", 0.075, 0.8665, 0.8893], ["H", "8b", 0.0503, 0.1462, 0.3173], ["H", "8b", 0.0997, 0.1181, 0.8896], ["H", "8b", 0.0585, 0.6412, 0.8264], ["H", "8b", 0.151, 0.7903, 0.432], ["H", "8b", 0.1539, 0.3007, 0.7117], ["N", "8b", 0.0109, 0.6154, 0.3137]], "relaxed_in": "r²SCAN+rVV10", "starting_structure": "a measured one from the Crystallography Open Database"}, "values": {"mean_charges_e": {"C": 0.09, "H": 0.05, "N": -1.17}, "charges_of_unlike_sites_e": {"C1": 0.66, "C2": -0.02, "C3": -0.05, "C4": 0.68, "C5": 0.0, "C6": -0.03, "C7": -0.04, "C8": -0.03, "C9": -0.04, "H1": 0.03, "H2": 0.02, "H3": 0.03, "H4": 0.1, "H5": 0.02, "H6": 0.05, "H7": 0.08, "H8": 0.06}, "mean_basin_volumes_Å3": {"C": 10.5, "H": 7.0, "N": 17.0}}, "ground_state": {"method": "r²SCAN+rVV10", "program": "our DFT code", "energy_above_hull_meV_per_atom": 173, "magnetic_order": "none"}, "notes_on_the_results": {"notes": ["The basins leave out 7% of the cell, where the density is under 0.001 electrons per bohr³.", "The remaining notes are on the crystal's structure and ground state.", "Its volume ends 11% smaller than in the measured structure from which it began. The calculation leaves out thermal and zero-point expansion."]}, "run_times": {"this_property": ["Our DFT code, r²SCAN+rVV10 single point with Bader charges (70 atoms, 4×4×4 k-mesh): 38 s on 16 vCPUs (Intel Xeon)."]}}